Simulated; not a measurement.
{"formula": "CsLu7S11", "space_group": "Cmce", "property": "an insulator's quasiparticle gap, as photoemission measures it", "method": {"name": "G₀W₀, starting from the crystal as relaxed in r²SCAN+rVV10", "program": "dft", "settings": {"start": "HSE06"}, "as_run": ["G₀W₀ from HSE06, by the DFT code, on the structure that r²SCAN+rVV10 relaxed in the DFT code, with the screening's full dependence on frequency and without spin–orbit coupling or phonons. G₀W₀'s gap includes the effect of the self-energy's off-diagonal terms."], "by_quantity": ["band gap, least direct gap: G₀W₀ from HSE06"], "in_general": "One step of many-body perturbation theory corrects a starting functional's band edges for screened exchange and correlation. Excitons, phonons and spin–orbit coupling, which usually lower absorption edges, are left out. Started from r²SCAN it averaged 0.1 eV above 24 simple solids' measured gaps, and started from HSE06 0.3, scattering by 0.2. Those tests extrapolated the basis, where this calculation takes the DFT code's correction for it, and their errors needn't hold where compact d or f levels form a band edge. None of these tests had the self-energy's off-diagonal terms. The DFT code calculates the quasiparticle levels. Our own scripts extrapolate them in k-points, apply the DFT code's correction for the incomplete basis and the effect of its off-diagonal terms, interpolate the corrections onto the crystal's denser bands, and for heavy atoms may estimate spin–orbit coupling from its effect in r²SCAN."}, "caution": "Some of these results are doubtful; see the notes after them.", "values": {"band_gap_by_G₀W₀_from_HSE06_in_eV": 3.68, "least_direct_gap_by_G₀W₀_from_HSE06_in_eV": 3.74, "excess_of_the_least_direct_gap_over_the_band_gap_by_G₀W₀_from_HSE06_in_eV": 0.07}, "structure": {"cell": {"a": 15.157, "b": 13.294, "c": 18.701}, "sites": [["Cs", "8f", 0, 0.0884, 0.0921], ["Lu", "8c", 0.25, 0.25, 0], ["Lu", "8d", 0.3764, 0, 0], ["Lu", "8f", 0, 0.0964, 0.6755], ["Lu", "16g", 0.127, 0.1742, 0.3269], ["Lu", "16g", 0.2434, 0.0797, 0.8409], ["S", "8e", 0.25, 0.2628, 0.25], ["S", "8f", 0, 0.0742, 0.4097], ["S", "8f", 0, 0.2377, 0.2464], ["S", "16g", 0.1263, 0.1612, 0.5824], ["S", "16g", 0.1277, 0.1727, 0.9166], ["S", "16g", 0.1294, 0.002, 0.7453], ["S", "16g", 0.2447, 0.0861, 0.4175]], "relaxed_in": "r²SCAN+rVV10", "starting_structure": "a measured one from the Crystallography Open Database"}, "notes_on_the_results": {"notes": ["G₀W₀ from HSE06, by the DFT code, on the structure that r²SCAN+rVV10 relaxed in the DFT code, with the screening's full dependence on frequency and without spin–orbit coupling or phonons. G₀W₀'s gap includes the effect of the self-energy's off-diagonal terms.", "Band gap by G₀W₀: 3.68 eV, indirect, from Γ to the zone-boundary point k = (1, 0, 0). The least direct gap is 3.74 eV, at the zone-boundary point k = (1, 0, 0). Here k is in the reciprocal axes of the conventional cell.", "In HSE06, G₀W₀'s two edge states lie 2.78 eV apart. The quasiparticles' weights Z are 0.79 at the top and 0.82 at the bottom.", "Convergence: 3 k-points, with the screening and the empty bands cut off at 100 eV, give an unconverged 3.42 eV between the two states that form the edges once the basis is corrected, but before the bands mix. Extrapolating the mesh, from 2 and 3 points, changes that by +0.02 eV. The DFT code's own correction for the incomplete basis, taken from two further runs on that finer mesh, one without it and one with it and with the program's own choice of bands and screening cutoff, changes it by +0.24 eV. The self-energy's off-diagonal terms, which let the bands mix, are from one more run on that mesh, and change the gap by 0.00 eV. An edge lies between the mesh's points, where the correction is interpolated. The numerical error is about ±0.25 eV, mostly from the basis. That error's share from the basis isn't measured for this crystal, but is taken as 40% of the correction, and at least 0.25 eV. That of the mixing isn't estimated, and is left out.", "Where HSE06 mixes Lu's filled 4f levels into the valence top, the off-diagonal terms can undo part of that and raise the top, though no second code has checked by how much. The weights Z, the gaps between the same states and any remark on the bands' order are for the states before they mix. The compact f levels of Lu converge very slowly with the basis in GW, so where they form a band edge, the gap rests on the DFT code's correction for that basis, and may be off by a few tenths of an eV. But its accuracy isn't established for Lu, where the error may be larger. Spin–orbit coupling narrows r²SCAN's gap by 0.03 eV.", "The self-energy's off-diagonal terms, which G₀W₀ usually leaves out, are included here. They change its band gap by 0.00 eV, and that figure may be off by an amount that isn't measured for this crystal."], "on_the_method": {"caveats": ["Where HSE06 mixes Lu's filled 4f levels into the valence top, the off-diagonal terms can undo part of that and raise the top, though no second code has checked by how much. The weights Z, the gaps between the same states and any remark on the bands' order are for the states before they mix. The compact f levels of Lu converge very slowly with the basis in GW, so where they form a band edge, the gap rests on the DFT code's correction for that basis, and may be off by a few tenths of an eV. But its accuracy isn't established for Lu, where the error may be larger.", "The self-energy's off-diagonal terms, which G₀W₀ usually leaves out, are included here. They change its band gap by 0.00 eV, and that figure may be off by an amount that isn't measured for this crystal.", "An edge lies between the mesh's points, where the correction is interpolated. The numerical error is about ±0.25 eV, mostly from the basis. That error's share from the basis isn't measured for this crystal, but is taken as 40% of the correction, and at least 0.25 eV. That of the mixing isn't estimated, and is left out."], "uncertainty_of_the_calculation": {"band gap": "0.25 eV"}}}, "run_times": {"this_calculation": ["G₀W₀@HSE06 quasiparticle energies with their ground state, 2 runs (76 atoms, 4,778 bands, 100 eV screening cutoff): 8.3 min (3 k-points) and 9.0 min (2 k-points) on 60 vCPUs (AMD EPYC).", "G₀W₀@HSE06 quasiparticle energies without the basis correction, with their ground state (76 atoms, 3 k-points, 4,778 bands, 100 eV screening cutoff): 5.7 min on 60 vCPUs (Intel Xeon).", "G₀W₀@HSE06 quasiparticle energies with the basis correction, with their ground state (76 atoms, 3 k-points, 3,034 bands, 100 eV screening cutoff): 22 min on 60 vCPUs (Intel Xeon).", "G₀W₀@HSE06 quasiparticle energies with the basis correction and off-diagonal terms, with their ground state (76 atoms, 3 k-points, 3,034 bands, 100 eV screening cutoff): 30 min on 60 vCPUs (Intel Xeon).", "r²SCAN+rVV10 single point with band energies (76 atoms, 8 k-points, bands at 1 k-point): 31 s on 16 vCPUs (AMD EPYC).", "r²SCAN single point, 2 runs (76 atoms): 27 s (8 k-points) and 1.7 min (32 k-points) on 16 vCPUs (Intel Xeon).", "r²SCAN single point with band energies, 2 runs (76 atoms, 8 k-points): 61 s (bands at 8 k-points) and 62 s (bands at 12 k-points) on 16 vCPUs.", "r²SCAN+SOC single point with band energies (76 atoms, 8 k-points, with a search for the band edges over many further k-points): 5.8 min on 16 vCPUs (Intel Xeon).", "Together these used 78 vCPU-hours."]}}